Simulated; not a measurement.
{"formula": "Pd2CuAu", "space_group": "P4/mmm", "property": "electric field gradients and quadrupole couplings", "method": {"name": "r²SCAN", "program": "our DFT code", "known_error": "These runs use's own PAW data, which differ from the ground state's."}, "notes": ["The gradients are for atoms at rest. Vzz is the tensor's principal value of largest size. A coupling is the size of eQVzz/h, for the isotope's tabulated quadrupole moment Q (Stone, IAEA, INDC(NDS)-0833, 2021).", "Spin–orbit coupling is left out, which can move the gradients at and beside Au. In our tests it moved some heavy elements' by next to nothing, and Bi's in Bi₂Se₃ by over half."], "caution": "Some of these results are doubtful; see the notes after them.", "values": {"sites": {"Pd": {"Vzz_1e21_V_per_m2": 2.89, "asymmetry": 0.54, "isotope": "105Pd", "quadrupole_coupling_size_MHz": 46.1, "highest_NQR_line_MHz": 13.2}, "Cu": {"Vzz_1e21_V_per_m2": 0.06, "asymmetry": 0.0, "isotope": "63Cu", "quadrupole_coupling_size_MHz": 0.321, "highest_NQR_line_MHz": 0.161}, "Au": {"Vzz_1e21_V_per_m2": -6.97, "asymmetry": 0.0, "Vzz_axis": "along c", "isotope": "197Au", "quadrupole_coupling_size_MHz": 92.2, "highest_NQR_line_MHz": 46.1}}}, "structure": {"cell": {"a": 3.876, "c": 3.938}, "sites": [["Pd", "2e", 0, 0.5, 0.5], ["Cu", "1a", 0, 0, 0], ["Au", "1c", 0.5, 0.5, 0]], "relaxed_in": "r²SCAN", "starting_structure": "a calculated one from the Alexandria database"}, "ground_state": {"method": "r²SCAN", "program": "our DFT code", "energy_above_hull_meV_per_atom": 20, "magnetic_order": "none"}, "notes_on_the_results": {"notes": ["By Löwdin's projections in our DFT code, Au's d orbitals hold 9.73 electrons, and dxy + dx²−y² − (dxz + dyz)/2 − dz² is 0.00, with z along the axis of Vzz. These counts move charge from anions to cations, so they compare only between sites with like neighbours, and to about 0.03 electron. A positive imbalance makes Vzz more positive, but uneven p orbitals, which aren't counted, often outweigh it.", "The gradient at Pd is what is left of large parts that cancel. In our repeats of gradients over 0.3 × 10²¹ V/m² that passed our other checks, our DFT code's and VASP's sizes differed by over a quarter at 3 of 36 sites of Pd.", "The gradient at Au is less sure than the known error says. Those of linear gold(I) were 11 to 38% too small, and those of square-planar gold(III) up to 1.9 mm/s off, most of all where the measured one is near zero.", "At Pd and Cu, a coarser mesh of k-points may change the gradient by up to a quarter, or by 0.04 × 10²¹ V/m² where it is small.", "The remaining notes are on the crystal's structure and ground state.", "Another structure of this formula, one from Alexandria in space group P4/mmm too but with its atoms arranged differently, lies 8 meV per atom below the crystal."]}, "run_times": {"this_property": ["Our DFT code, r²SCAN single point with electric field gradients (4 atoms, 16,758 k-points): 1.7 min on 4 vCPUs (Intel Xeon).", "Our DFT code, r²SCAN single point with electric field gradients on a coarser k-mesh as a check (4 atoms, 6,300 k-points): 51 s on 4 vCPUs (Intel Xeon).", "Our DFT code, r²SCAN single point (4 atoms, 3,528 k-points): 12 s on 4 vCPUs (AMD EPYC).", "Together these used 11 vCPU-minutes."]}}